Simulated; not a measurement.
{"reaction": "SiEt4 + HF → SiEt3F + C2H6", "what": "Exchange of Et in tetraethylsilane with HF, in the gas", "ligands": {"Et": "ethyl"}, "about": "Each species is calculated as one uncharged molecule in vacuum, in its lowest form found, whatever its form in a real solid, liquid or vapour. Molecules are chosen to fill series, and some have never been made.", "series": ["Exchange of Et in MEt4 with HF, in the gas", "Exchange of X in SiX4 with HF, in the gas", "Exchange of Et in SiEt4 with a co-reactant, in the gas"], "method": {"program": "The DFT code, in Gaussian basis sets, with all electrons and scalar relativity (X2C).", "structures": "Shapes, conformers and spins were searched with the learned potential OrbMol-v2. The lowest few of each spin were then relaxed in PBE0-D3(BJ), which also gave the harmonic vibrations. That used x2c-TZVPPall on C and H, and the energies' basis on other atoms.", "energies": "Single points on those structures, each with a search for lower electronic states, in x2c-TZVPPall (quadruple zeta from K on) with added diffuse functions, and with no counterpoise correction. Open shells are unrestricted, and so is a singlet where that lowers it. Each species has the spin that is lowest in ωB97M-V, which is the main method. ωB97M(2) is a double hybrid.", "CCSD(T)": "On restricted Hartree–Fock orbitals, in x2c-TZVPPall, plus MP2's change on going to x2c-QZVPPall with added diffuse functions. Hf to Hg instead have cc-pwCVTZ-PP and cc-pwCVQZ-PP, with core potentials. The valence is correlated, with any shells just under it, and the rest is frozen. It isn't extrapolated to a complete basis.", "thermal_terms": "An ideal gas at 1 bar, of rigid rotors with PBE0-D3(BJ)'s unscaled harmonic vibrations. The entropy of modes under about 100 cm⁻¹ is damped by Grimme's formula. Only one conformer counts, so entropies and free energies of floppy molecules are rough. All the methods share these terms, and the spin–orbit shift.", "charges_and_bond_orders": "Intrinsic charges and spin populations come from the DFT code's own form of intrinsic atomic orbitals, and bond orders are Wiberg–Mayer indices in similar orbitals.", "spin_orbit_coupling": "Only degenerate radicals' first-order lowering is counted, from their PBE0 orbitals, or for a free atom from the DFT code's built-in PBE atom."}, "check_against_measurements": "On 30 measured exchange enthalpies (nearly all the mean, per ligand, of replacing all of a centre's halides, methyls or hydrides with HF or water), ωB97M-V is off by a mean of 5 kJ/mol (11%), and passes the marks that were set beforehand. Its changes between like molecules are 19% off, and 58 of the 58 clear ones have the right sign. The other methods' mean errors are PBE0-D3(BJ) 15% on 32, r²SCAN-D4 10% on 32, ωB97M(2) 9.7%, CCSD(T) 7.6%. Cases that the two ωB97M functionals were probably fitted to don't count for those.", "check_of_the_search": "Of 139 random reactions that were searched again, with 2.5 times the effort and other random starts, 0 of 263 species and 2 of 32 saddles came out over 4 kJ/mol lower. The largest fall in a barrier was 41 kJ/mol (13%). The reaction enthalpies moved by a mean of 0.1 kJ/mol (0.04%). That leaves out 1 whose repeat hadn't ended.", "products_less_reactants": {"enthalpy_at_298_K_kJ_per_mol": {"ωB97M-V": -151.5, "PBE0-D3(BJ)": -143.1, "r²SCAN-D4": -158.1, "ωB97M(2)": -151.5, "CCSD(T)": -150.5}, "agreement": "The 5 values agree on its sign. They span 15 kJ/mol, or 10% of ωB97M-V's.", "its_parts_kJ_per_mol": {"ωB97M-V electronic energy": -155.1, "spin–orbit shift": 0.0, "PBE0-D3(BJ) zero-point energy": 6.8, "heating to 298 K": -3.2}, "PBE0-D3(BJ)_entropy_at_298_K_J_per_mol_K": 23, "ωB97M-V_Gibbs_energy_at_1_bar_kJ_per_mol": {"298 K": -158, "500 K": -163, "700 K": -168}, "D3(BJ)_dispersion's_part_of_PBE0's_value_kJ_per_mol": 12.8}, "barrier": {"path": "One step, in the reactant's spin, in which one molecule of the co-reactant binds to the centre, and passes a hydrogen to the leaving ligand's donor atom. No other mechanism was searched, and one may be faster. Any complex of the two reactants isn't calculated here. Where a Lewis acid meets a base such as NH3 or H2O, the barrier from their complex can be higher by 100 kJ/mol or more.", "search": "It's the lowest found in 40 tries with the learned potential OrbMol-v2, refined in PBE0-D3(BJ). Only the potential's own saddle, which lies close by, was followed downhill to both sides.", "check_against_measurements": "This kind of step is unchecked, as the check had no such case. A check on 9 measured activation energies (of β-hydride elimination from alkyls of B, Al and Ga, and of the decay of SiH4, Si2H6 and GeH4) missed its marks, as only 5 gave a saddle in PBE0. With ωB97M-V added for such saddles, 9 of the same cases give one, and ωB97M-V is off by a mean of 10 kJ/mol (6.3%), and most on Si2H6, whose saddle lies under its products. Its changes between like molecules are 83% off, and too few are clear for a verdict.", "from_the_separate_reactants_to_the_saddle_without_tunnelling": {"enthalpy_at_298_K_kJ_per_mol": {"ωB97M-V": 143.5, "PBE0-D3(BJ)": 140.9, "r²SCAN-D4": 127.4, "ωB97M(2)": 151.2, "CCSD(T)": 157.6}, "agreement": "The 5 values agree on its sign. They span 30 kJ/mol, or 21% of ωB97M-V's.", "its_parts_kJ_per_mol": {"ωB97M-V electronic energy": 148.1, "spin–orbit shift": 0.0, "PBE0-D3(BJ) zero-point energy": 1.6, "heating to 298 K": -6.2}, "PBE0-D3(BJ)_entropy_at_298_K_J_per_mol_K": -141, "ωB97M-V_Gibbs_energy_at_1_bar_kJ_per_mol": {"298 K": 186, "500 K": 214, "700 K": 242}, "D3(BJ)_dispersion's_part_of_PBE0's_value_kJ_per_mol": -7.5}, "saddle_in_PBE0-D3(BJ)": {"imaginary_wavenumber_cm⁻¹": 763, "breaking": [{"bond": "F–H", "length_Å": 1.266, "order": 0.25}, {"bond": "Si–C", "length_Å": 2.213, "order": 0.39}], "forming": [{"bond": "C–H", "length_Å": 1.271, "order": 0.48}, {"bond": "Si–F", "length_Å": 2.099, "order": 0.2}], "moving_hydrogen's_intrinsic_charge_e": 0.32, "centre's_intrinsic_charge_e": 1.28, "atoms_Å": "Si 0.000 0.000 0.000; C -2.841 0.257 1.113; C -2.153 0.458 -0.227; H -2.379 -0.538 1.700; H -2.797 1.171 1.708; H -3.893 -0.004 0.981; H -2.668 1.248 -0.792; H -2.219 -0.406 -0.885; C 1.981 1.275 1.652; C 0.736 0.395 1.681; H 2.338 1.488 2.662; H 2.800 0.792 1.114; H 1.770 2.222 1.157; H -0.047 0.885 2.268; H 0.945 -0.553 2.186; C 0.218 0.474 -2.828; C 1.014 0.125 -1.572; H -0.267 1.444 -2.718; H 0.866 0.525 -3.705; H -0.556 -0.267 -3.041; H 1.536 -0.828 -1.710; H 1.774 0.890 -1.400; C -0.911 -2.627 -1.041; C -0.374 -1.862 0.160; H -0.923 -3.704 -0.861; H -1.937 -2.344 -1.289; H -0.304 -2.455 -1.933; H 0.623 -2.251 0.411; H -0.982 -2.067 1.046; F -0.208 2.080 -0.189; H -1.217 1.318 -0.221"}}, "rates": {"method": "Transition-state theory for this one path, with no tunnelling or recrossing, for a free precursor molecule in 100 Pa of the co-reactant. It's capped where the step or its reverse would outrun the collisions of hard spheres 5 Å across. Where the two bind by over about 90 kJ/mol, most of the precursor can be held as their complex, and reacts more slowly than this. It's the forward rate alone, in the high-pressure limit, so a small molecule at a reactor's pressure can be far slower, and a surface far faster. The rates aren't checked against measurements, and an error of 10 kJ/mol changes one 8-fold at 300 °C. The methods share their entropies, whose error can be tenfold too, and isn't in the spread.", "200 °C": {"log10_of_the_rate_per_s": {"ωB97M-V": -13.2, "PBE0-D3(BJ)": -12.9, "r²SCAN-D4": -11.4, "ωB97M(2)": -14.1, "CCSD(T)": -14.8}, "spread_across_methods_in_powers_of_ten": 3.3, "in_ωB97M-V": {"set_by": "the saddle", "ΔH_kJ_per_mol": 142, "log10_of_the_prefactor_of_exp(−ΔH/RT)_per_s": 2.5}}, "300 °C": {"log10_of_the_rate_per_s": {"ωB97M-V": -10.4, "PBE0-D3(BJ)": -10.1, "r²SCAN-D4": -8.9, "ωB97M(2)": -11.1, "CCSD(T)": -11.7}, "spread_across_methods_in_powers_of_ten": 2.8, "in_ωB97M-V": {"set_by": "the saddle", "ΔH_kJ_per_mol": 142, "log10_of_the_prefactor_of_exp(−ΔH/RT)_per_s": 2.6}}, "400 °C": {"log10_of_the_rate_per_s": {"ωB97M-V": -8.4, "PBE0-D3(BJ)": -8.2, "r²SCAN-D4": -7.1, "ωB97M(2)": -9.0, "CCSD(T)": -9.5}, "spread_across_methods_in_powers_of_ten": 2.3, "in_ωB97M-V": {"set_by": "the saddle", "ΔH_kJ_per_mol": 142, "log10_of_the_prefactor_of_exp(−ΔH/RT)_per_s": 2.7}}}, "species": [{"species": "SiEt4", "name": "tetraethylsilane", "formula": "C8H20Si", "spin": "singlet", "starts_relaxed": {"by the learned potential": 32, "by DFT, until clearly higher": 3}, "in_PBE0-D3(BJ)": {"bonds_to_the_centre": [{"ligand": "Et", "count": 4, "distances_Å": {"Si–C": 1.884}, "bond_order": 0.88, "relaxed_force_constant_N_per_m": 272, "ligand's_intrinsic_charge_e": -0.28}], "angles_degrees": {"C–Si–C": [109, 110]}, "centre's_charge_e": {"intrinsic": 1.14, "Bader": 2.81}, "dipole_moment_D": 0.0, "highest_filled_level_eV": -7.64, "orbital_gap_eV": 7.41, "zero_point_energy_kJ_per_mol": 690.2, "entropy_at_298_K_J_per_mol_K": 475, "strongest_harmonic_infrared_bands_[cm⁻¹,km/mol]": [[735, 165], [745, 73], [1039, 93], [3038, 207], [3108, 273]], "atoms_Å": "Si 0.000 0.000 0.000; C 0.642 1.470 2.382; C 1.039 0.254 1.551; H -0.393 1.399 2.725; H 0.727 2.394 1.806; H 1.270 1.582 3.269; H 0.973 -0.655 2.159; H 2.090 0.328 1.252; C -2.111 -1.330 1.420; C -1.816 -0.175 0.469; H -1.566 -1.222 2.361; H -3.173 -1.397 1.666; H -1.817 -2.290 0.988; H -2.399 -0.286 -0.451; H -2.148 0.771 0.911; C 1.610 1.725 -1.638; C 0.185 1.482 -1.149; H 1.994 0.866 -2.193; H 1.673 2.593 -2.298; H 2.294 1.901 -0.804; H -0.191 2.369 -0.628; H -0.486 1.339 -2.002; C -0.152 -1.880 -2.165; C 0.592 -1.562 -0.872; H -1.221 -2.019 -1.989; H -0.049 -1.072 -2.894; H 0.220 -2.792 -2.637; H 0.504 -2.399 -0.171; H 1.664 -1.459 -1.069"}}, {"species": "HF", "name": "hydrogen fluoride", "formula": "HF", "smiles": "F", "spin": "singlet"}, {"species": "SiEt3F", "name": "triethylfluorosilane", "formula": "C6H15FSi", "spin": "singlet", "starts_relaxed": {"by the learned potential": 32, "by DFT, until clearly higher": 3}, "in_PBE0-D3(BJ)": {"bonds_to_the_centre": [{"ligand": "Et", "count": 3, "distances_Å": {"Si–C": 1.868}, "bond_order": 0.86, "relaxed_force_constant_N_per_m": 286, "ligand's_intrinsic_charge_e": -0.29}, {"ligand": "F", "count": 1, "distances_Å": {"Si–F": 1.618}, "bond_order": 0.65, "relaxed_force_constant_N_per_m": 464, "ligand's_intrinsic_charge_e": -0.57}], "angles_degrees": {"C–Si–C": [111, 112], "C–Si–F": [107]}, "centre's_charge_e": {"intrinsic": 1.44, "Bader": 2.95}, "dipole_moment_D": 1.77, "highest_filled_level_eV": -7.89, "orbital_gap_eV": 7.63, "zero_point_energy_kJ_per_mol": 525.7, "entropy_at_298_K_J_per_mol_K": 444, "strongest_harmonic_infrared_bands_[cm⁻¹,km/mol]": [[732, 89], [761, 116], [849, 131], [3044, 86], [3111, 125]], "atoms_Å": "Si 0.000 0.000 0.000; C 2.801 0.299 0.484; C 1.461 1.028 0.546; H 2.814 -0.569 1.147; H 3.011 -0.060 -0.525; H 3.628 0.947 0.781; H 1.487 1.927 -0.080; H 1.266 1.384 1.564; C -2.833 0.199 -0.323; C -1.590 0.975 0.105; H -2.738 -0.167 -1.348; H -3.001 -0.670 0.317; H -3.732 0.816 -0.276; H -1.701 1.337 1.133; H -1.470 1.873 -0.512; C -0.334 -1.428 2.435; C -0.108 -1.613 0.936; H -0.394 -2.386 2.957; H -1.264 -0.891 2.638; H 0.475 -0.858 2.897; H 0.811 -2.178 0.755; H -0.914 -2.211 0.499; F 0.232 -0.380 -1.555"}}, {"species": "C2H6", "name": "ethane", "formula": "C2H6", "smiles": "CC", "spin": "singlet"}], "run_times": ["search over shapes, conformers and spins, with the learned potential OrbMol-v2, 4 runs (2 to 29 atoms): 10 to 74 s each on 4 vCPUs (AMD EPYC, Intel Xeon).", "PBE0-D3(BJ) relaxations and vibrations, in the DFT code (29 atoms): 116 s on 16 vCPUs (AMD EPYC).", "single points in four functionals, with PBE0's charges and bond orders, in the DFT code, 2 runs (29 to 31 atoms): 79 to 135 s each on 16 vCPUs (AMD EPYC, Intel Xeon).", "PBE0-D3(BJ) relaxations and vibrations, in the DFT code, 2 runs (2 to 8 atoms): 4 to 12 s each on 4 vCPUs (AMD EPYC).", "single points in four functionals, with PBE0's charges and bond orders, in the DFT code, 2 runs (2 to 8 atoms): 9 to 19 s each on 4 vCPUs (AMD EPYC).", "PBE0-D3(BJ) relaxations and vibrations, in the DFT code (23 atoms): 135 s on 8 vCPUs (AMD EPYC).", "single points in four functionals, with PBE0's charges and bond orders, in the DFT code (23 atoms): 100 s on 8 vCPUs (AMD EPYC).", "CCSD(T) in a triple-zeta basis, and MP2 in a quadruple-zeta one, in the DFT code, 2 runs (29 to 31 atoms): 26 to 36 s each on one H200.", "CCSD(T) in a triple-zeta basis, and MP2 in a quadruple-zeta one, in the DFT code, 2 runs (2 to 8 atoms): 3 to 8 s each on 4 vCPUs (AMD EPYC).", "CCSD(T) in a triple-zeta basis, and MP2 in a quadruple-zeta one, in the DFT code (23 atoms): 346 s on 32 vCPUs (AMD EPYC).", "search for the saddle point, with the learned potential OrbMol-v2 (31 atoms): 842 s on 4 vCPUs (AMD EPYC).", "PBE0-D3(BJ) saddle search and vibrations, in the DFT code (31 atoms): 137 s on 16 vCPUs (AMD EPYC)."]}